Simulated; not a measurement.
{"formula": "Sn3PS4F3", "space_group": "R3", "property": "second-order optical susceptibility", "method": {"name": "r²SCAN perturbation theory to third order, for the electrons at low frequency with the ions held", "program": "The DFT code, with our own scripts for the figures over directions", "known_error": "In our tests on 17 crystals with gaps over 1.5 eV in r²SCAN, a main entry was typically 15% from the one measured with infrared light and at worst 3 times it, in NaNO₂, and small entries were far rougher."}, "notes": ["The response has local fields but no excitons, and keeps r²SCAN's own gap, which is about 2.6 eV on its k-mesh, though a mesh can miss the band edges.", "d is half of χ⁽²⁾, in Voigt's notation with x along a and z along c. Symmetry, and Kleinman's at low frequency, gives the entries that aren't listed, and all change sign in the inverted crystal.", "A powder's d is Kurtz and Perry's root mean square over orientations, which ignores phase matching. The largest d is a size, without its sign.", "Where a cation has a lone pair, as Pb, Bi and Sn can, r²SCAN can greatly overstate the polar distortion, as it did in PbTiO₃ and Sn₂P₂S₆.", "The values leave out spin–orbit coupling.", "The remaining notes are on the crystal's structure and ground state.", "The gap in r²SCAN is typically 20 to 30% too narrow, by our tests."], "caution": "The crystal's structure or ground state is in some doubt; see the notes after the results.", "structure": {"cell": {"a": 12.909, "c": 5.929}, "sites": [["Sn", "9b", 0.092, 0.5293, 0], ["P", "3a", 0, 0, 0.91], ["S", "3a", 0, 0, 0.5659], ["S", "9b", -0.1134, 0.8299, 1.0243], ["F", "9b", 0.099, 0.3897, 0.163]], "relaxed_in": "r²SCAN", "starting_structure": "a calculated one from the Open Quantum Materials Database"}, "values": {"powder_d_pm_per_V": 10.1, "largest_d_with_pump_and_harmonic_polarised_alike_pm_per_V": 11.7, "light_polarised_for_that_d": "at θ = 60° from z and φ = 49° from x", "d_pm_per_V": {"d31": 10.8, "d33": -8.38, "d11": -0.85, "d22": -0.53}, "refractive_indices_for_light_polarised": {"across c": 2.028, "along c": 2.198}, "miller_ratio_pm_per_V": 0.268}, "ground_state": {"method": "r²SCAN", "program": "dft", "energy_above_hull_meV_per_atom": 49, "magnetic_order": "none"}, "notes_on_the_results": {"notes": ["Miller's ratio is the powder's d over the cube of the mean linear susceptibility. The run bounds its own numerical error at 0.02 pm/V in an entry of d.", "The remaining notes are on the crystal's structure and ground state.", "The crystal's relaxation moved far from the starting structure."]}, "run_times": {"this_property": ["r²SCAN DFPT Raman tensors and χ⁽²⁾ with their ground state (11 atoms, 4×4×4 k-mesh, further k-points of its own for the field's response): 57 s on 16 vCPUs (AMD EPYC)."]}}